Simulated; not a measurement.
{"step": "Si–H–Si → Si–Si + H on a nearby anion, in a cell of charge +1", "site": "a vacancy of O", "place": "5.7 Å into the amorphous SiO₂ from interface 1, strained Si₀.₅Ge₀.₅(001) under SiO₂", "stack": "SiO₂ on strained Si₀.₅Ge₀.₅(001)", "series": ["the reactions of one O vacancy (at O153, a vacancy of O) in a stack of SiO₂ on strained Si₀.₅Ge₀.₅(001), by the reagent", "the step Si–H–Si → Si–Si + H on a nearby anion, in a cell of charge +1, at the O vacancy of amorphous SiO₂ in a stack of SiO₂ on strained Si₀.₅Ge₀.₅(001), by its depth at interface 1, strained Si₀.₅Ge₀.₅(001) under SiO₂", "Si–H–Si → Si–Si + H on a nearby anion, in a cell of charge +1, at the vacancy that O153 leaves in a stack of SiO₂ on Si(001) (model 3), and in stacks of the same bonding, by the channel's share of Ge"], "model": "The clean cell has 208 atoms and is 10.9 × 10.9 Å in the plane. It repeats 18 Å of Si₀.₅Ge₀.₅ and 12 Å of amorphous SiO₂, with no vacuum. In the plane the Si₀.₅Ge₀.₅ has r²SCAN's lattice constant of Si (a = 5.444 Å). The alloy is ordered, but its atoms that bond to the film's anions are all Si, and so are those that bear H. Its band edges are those of a 16-atom cell, which in r²SCAN lay within 0.06 eV (about 10% of the gap) of the mean of six random 64-atom ones. The film is one small, fully bonded network of about 2.2 g/cm³, which stands in for the glass. The channel's atoms with one, two and three bonds to O number 2, 5 and 2 at interface 1, and 2, 5 and 0 at interface 2. The cell has the bonds of a model of SiO₂ on Si(001). That is one of 48 networks that were annealed by switching bonds under a model of springs, with six H atoms on chosen sorts of site. The learned potential PET-MAD relaxed the lowest, and r²SCAN chose among eight for a low energy, a clean gap, a small field in the channel and a usual density. The cell was aged until 47 anneals and pushes with PET-MAD proposed nothing that r²SCAN put 0.01 eV lower. r²SCAN then relaxed its atoms and its period. A real interface has many local structures, and this is only one. The disorder of so small a cell leaves a built-in field of about 0.5 V/nm in the film, in HSE06, which shifts its levels with depth.", "method": "Plane-wave PAW DFT in our DFT code, with waves that fade out about a cutoff of 510 eV and end at 561, the one k-point (¼, ¼, ¼) and 0.01 eV of Gaussian smearing. A model of springs sketched routes for this step, with its possible partners and the sides from which they meet. A learned potential followed those, and proposed 4 routes. The meta-GGA r²SCAN took a single point at each one's top, and relaxed the ends of each, with all atoms free in a fixed lattice. It ran a climbing-image nudged elastic band of five inner images on 3 of them, and the one with about the lowest top is given, with a preference for the named bonds and for low ends. The screened hybrid HSE06 then relaxed that route's ends and band again. The values in the double range-separated hybrid HISS are single points on HSE06's structures. A charge's periodic images are removed by this study's own solution of Komsa and Pasquarello's model for layered dielectrics. A band edge is the bulk's in the same functional, lined up by the potential in its layer. Every functional's start, top and end were solved with a search for lower electronic states. This is one step at one site of one model, and another mechanism can be lower. The energies have no vibrations, tunnelling or temperature.", "known_errors": "Against 10 measured activation energies of H₂'s reaction with dangling bonds and of the H's loss, with zero-point terms, HSE06 was 0.35 eV off on average (16% of their size). That missed our marks, but beat predicting no change between like cases. The others' mean misses were: HISS 0.36 eV (17%), r²SCAN 0.39 eV (18%). At the Si and Ge of a channel, its barriers counted from H₂ in the gas were on average 0.33 eV too low (21%), and its energies to free an H atom 0.48 eV too high (18%). Some of the measured barriers count from H₂ dissolved in the oxide, which could move that first error by 0.1 eV (6%) either way. Those are all in Si, SiGe, SiC or SiO₂, and no other material's, passivant's or step's energy was checked. In 162 cases drawn at random, a wider search from another seed found a top over 0.1 eV lower in r²SCAN for 11, by up to 1.05 eV (65% of its barrier). In 124 cases, VASP's r²SCAN barrier on the same structures differed by 0.01 eV on average (0.9%).", "notes": ["In r²SCAN another route's end, with the products placed otherwise, lies 0.30 eV under this one's, so the barrier from there is that much higher."], "conventions": "The reaction energy is the end's less the start's. Each is this route's own local minimum, with the reactants or the products side by side, and their lowest form can lie well under it. Atoms keep their numbers in the clean stack, but for added ones and the site's own H, which follow those, and z runs across the layers. Each near atom is given in one periodic image, so a bond may cross the cell's edge. An IAO charge is an atom's charge in our DFT code's intrinsic atomic orbitals. This thin cell's gap is wider than the bulk's, so it can hold a carrier on atoms that it would leave in a thick layer.", "bonds_in_HSE06": {"broken": ["Si118–H209", "Si137–H209"], "formed": ["Si118–Si137", "O176–H209"]}, "barrier_eV": {"HSE06": 2.46, "HISS": 2.76, "r²SCAN": 2.47}, "reverse_barrier_eV": {"HSE06": 1.52, "HISS": 1.59, "r²SCAN": 1.43}, "reaction_energy_eV": {"HSE06": 0.94, "HISS": 1.17, "r²SCAN": 1.04}, "agreement_of_the_functionals": {"spread_of_the_barrier": "0.30 eV, or 12% of HSE06's barrier", "all_give_the_reaction_energy_one_sign": true}, "paths": {"HSE06": {"distance_along_it_angstrom": [0.0, 0.89, 1.86, 2.53, 3.19, 4.12, 4.36], "uncorrected_energy_eV": [0.0, 0.3, 2.44, 1.34, 1.13, 0.92, 0.91], "lengths_angstrom": {"Si118–Si137": [3.38, 3.21, 2.84, 2.62, 2.55, 2.54, 2.54], "Si118–H209": [1.66, 1.7, 1.73, 2.12, 2.25, 2.32, 2.32], "Si137–H209": [1.76, 1.62, 2.11, 2.65, 2.97, 3.4, 3.46], "O176–H209": [2.44, 2.15, 1.27, 0.97, 0.97, 1.01, 1.01]}}, "r²SCAN": {"distance_along_it_angstrom": [0.0, 0.6, 1.28, 1.99, 2.88, 3.6, 4.47], "uncorrected_energy_eV": [0.0, 0.07, 0.73, 2.44, 1.29, 1.16, 1.02], "lengths_angstrom": {"Si118–Si137": [3.37, 3.28, 3.08, 2.82, 2.56, 2.53, 2.54], "Si118–H209": [1.66, 1.66, 1.72, 1.73, 2.23, 2.27, 2.33], "Si137–H209": [1.75, 1.67, 1.65, 2.12, 2.83, 3.09, 3.46], "O176–H209": [2.44, 2.32, 1.96, 1.27, 0.98, 0.98, 1.02]}}}, "hydrogen's_vibrations_in_r²SCAN": {"moving_atoms_with_all_others_held": ["H209"], "harmonic_modes_per_cm": {"start": [820, 915, 1603], "top": ["1400i", 722, 1692], "end": [791, 1431, 2680]}, "zero_point_energy_to_add_eV": {"barrier": {"H": -0.057, "D": -0.04}, "reverse_barrier": {"H": -0.154, "D": -0.109}, "reaction_energy": {"H": 0.097, "D": 0.069}}}, "rates": {"about": "Estimates as (kT/h) exp(−barrier/kT), with any zero-point term above, and with no entropy or tunnelling. They are for atoms that already lie as at that end, so the supply of a reactant isn't in them. A barrier under 0.15 eV has none, nor has a path with no top between its ends, or an end that is held or that lies over a dip. The isotope ratio is from the harmonic partition functions of the modes above. An error of 0.1 eV is a factor of 18 at 125 °C, and of 6 at 400 °C.", "forward at 125 °C": {"log10_per_second": {"HSE06": -17.5, "HISS": -21.3, "r²SCAN": -17.6}, "spread_in_decades": 3.8, "rate_over_that_with_D_for_every_moving_H": 1.7}, "forward at 400 °C": {"log10_per_second": {"HSE06": -4.8, "HISS": -7.1, "r²SCAN": -4.9}, "spread_in_decades": 2.3, "rate_over_that_with_D_for_every_moving_H": 1.5}, "reverse at 125 °C": {"log10_per_second": {"HSE06": -4.4, "HISS": -5.3, "r²SCAN": -3.2}, "spread_in_decades": 2.1, "rate_over_that_with_D_for_every_moving_H": 3.7}, "reverse at 400 °C": {"log10_per_second": {"HSE06": 2.9, "HISS": 2.4, "r²SCAN": 3.6}, "spread_in_decades": 1.2, "rate_over_that_with_D_for_every_moving_H": 2.2}}, "electrons_in_HSE06": {"gap of Si₀.₅Ge₀.₅, eV": 0.74, "start": {"iao_charges": {"H209": -0.27, "Si118": 1.77, "Si137": 1.79, "O176": -0.92}, "localised orbitals over the valence edge of Si₀.₅Ge₀.₅": [{"eV": 0.75, "spin": "both", "filling": 0.0, "largest_shares": {"H209": 0.25, "Si137": 0.21, "Si118": 0.16, "O201": 0.05}}]}, "top": {"iao_charges": {"H209": 0.24, "Si118": 1.55, "Si137": 1.49, "O176": -0.85}, "localised orbitals over the valence edge of Si₀.₅Ge₀.₅": [{"eV": 0.71, "spin": "both", "filling": 0.0, "largest_shares": {"Si118": 0.3, "H209": 0.22, "Si137": 0.09, "O159": 0.07}}]}, "end": {"iao_charges": {"H209": 0.41, "Si118": 1.34, "Si137": 1.46, "O176": -0.77}}}, "ends_in_HSE06": {"start": [{"atom": "H209", "bonds_angstrom": {"Si118": 1.662, "Si137": 1.758}, "bond_angles_degrees": [163.4]}, {"atom": "Si118", "bonds_angstrom": {"O176": 1.572, "O159": 1.59, "O194": 1.594, "H209": 1.662}, "bond_angles_degrees": [98.1, 102.7, 110.0, 112.9, 115.2, 115.7]}, {"atom": "Si137", "bonds_angstrom": {"O201": 1.579, "O198": 1.581, "O193": 1.586, "H209": 1.758}, "bond_angles_degrees": [96.5, 97.7, 109.9, 111.1, 117.8, 119.9]}, {"atom": "O176", "bonds_angstrom": {"Si118": 1.572, "Si121": 1.627}, "bond_angles_degrees": [157.8]}], "end": [{"atom": "H209", "bonds_angstrom": {"O176": 1.011}}, {"atom": "Si118", "bonds_angstrom": {"O194": 1.618, "O159": 1.626, "O176": 1.787, "Si137": 2.543}, "bond_angles_degrees": [99.0, 104.0, 105.3, 110.2, 110.6, 125.1]}, {"atom": "Si137", "bonds_angstrom": {"O198": 1.62, "O193": 1.625, "O201": 1.627, "Si118": 2.543}, "bond_angles_degrees": [99.5, 105.1, 110.9, 111.1, 112.4, 118.0]}, {"atom": "O176", "bonds_angstrom": {"H209": 1.011, "Si121": 1.746, "Si118": 1.787}, "bond_angles_degrees": [106.4, 109.1, 144.2]}]}, "near_atoms_in_HSE06_angstrom": {"start": {"H209": [-1.16, -0.27, 0.42], "O176": [1.05, 0.56, 1.08], "Si118": [-0.27, 0.08, 1.78], "Si137": [-1.93, -1.11, -0.92], "O201": [-1.14, -0.83, -2.25], "Si121": [2.63, 0.92, 0.92], "O194": [-0.18, -1.33, 2.52], "O159": [-0.98, 1.24, 2.61], "O179": [0.47, 2.61, -1.36], "O193": [-1.89, -2.55, -0.26], "O198": [-3.3, -0.32, -0.89], "O147": [3.34, -0.44, 0.43], "O145": [2.77, 2.04, -0.21], "Si134": [2.05, 2.34, -1.62], "O204": [2.17, 1.04, -2.57], "O195": [3.17, 1.42, 2.33], "Si125": [-0.86, -1.1, -3.9], "Si122": [-0.29, 4.04, -1.38], "Si140": [-2.07, 2.45, 2.93], "Si116": [0.06, -1.97, 4.02], "Si132": [-2.71, -3.66, 0.66], "Si117": [-4.3, 0.61, -1.81], "O169": [-1.84, 3.79, -1.66], "O149": [-0.16, 4.73, 0.06], "O180": [-3.59, -2.79, 1.69], "O146": [1.29, -1.11, 4.66], "O152": [-1.34, -2.65, -4.07], "O200": [-4.06, 0.39, -3.38], "O188": [-3.04, -3.95, -2.6]}, "top, those over 0.1 Å from the start": {"H209": [0.0, 0.0, 0.0], "O176": [0.88, 0.43, 0.81], "Si118": [-0.49, -0.02, 1.66], "Si137": [-1.73, -0.96, -0.72], "O201": [-1.08, -0.79, -2.18], "Si121": [2.53, 0.86, 0.85], "O159": [-1.07, 1.21, 2.49], "O193": [-1.83, -2.48, -0.19], "O198": [-3.16, -0.23, -0.75], "O195": [2.89, 1.27, 2.35], "Si117": [-4.18, 0.63, -1.71], "O200": [-3.95, 0.4, -3.29]}, "end, those over 0.1 Å from the start": {"H209": [0.58, 1.46, 0.08], "O176": [0.86, 0.75, 0.74], "Si118": [-0.6, -0.03, 1.41], "Si137": [-1.79, -0.95, -0.64], "O201": [-1.11, -0.72, -2.09], "O194": [-0.04, -1.24, 2.34], "O159": [-1.14, 1.19, 2.34], "O179": [0.6, 2.59, -1.13], "O198": [-3.28, -0.33, -0.77], "O147": [3.19, -0.52, 0.37], "O145": [2.91, 2.02, -0.19], "Si134": [2.18, 2.36, -1.6], "O195": [2.95, 1.25, 2.37], "Si125": [-0.88, -1.05, -3.72], "Si140": [-2.13, 2.41, 2.85], "Si116": [0.09, -1.88, 3.86], "Si117": [-4.28, 0.56, -1.71], "O169": [-1.77, 3.59, -1.6], "O152": [-1.34, -2.61, -3.91]}}, "other_routes_in_r²SCAN": ["Its top lies 0.03 eV over the given one's.", "Its top lies 0.10 eV over the given one's."], "run_times": ["r²SCAN relaxation in our DFT code (208 atoms): 57 s on 16 vCPUs (AMD EPYC).", "r²SCAN single point with a search for lower states in our DFT code, 4 runs (208 atoms): 113 to 348 s each on 16 vCPUs (AMD EPYC, Intel Xeon).", "sketches of the reaction's routes from a model of springs: 5 s on 2 vCPUs (AMD EPYC).", "searches for saddles and their ends with a learned potential, and not DFT (208 atoms): 11 s on one shared H100.", "r²SCAN single point in our DFT code, 4 runs (208 atoms): 30 to 56 s each on 16 vCPUs (AMD EPYC).", "r²SCAN relaxation of a reaction's end in our DFT code, 8 runs (208 atoms): 73 to 308 s each on 16 vCPUs (AMD EPYC, Intel Xeon, Intel Xeon 6975P-C).", "r²SCAN elastic band in our DFT code, 3 runs (208 atoms): 663 to 755 s each on 16 vCPUs (AMD EPYC).", "HSE06 relaxation in our DFT code (208 atoms): 292 s on 16 vCPUs (AMD EPYC).", "HSE06 single point with a search for lower states in our DFT code (208 atoms): 31 s on one H200.", "HSE06 relaxation of a reaction's end in our DFT code, 2 runs (208 atoms): 369 to 466 s each on 16 vCPUs (Intel Xeon).", "HSE06 elastic band in our DFT code (208 atoms): 1,703 s on 32 vCPUs (AMD EPYC).", "HSE06 single point with a search for lower states in our DFT code, 3 runs (208 atoms): 529 to 603 s each on 32 vCPUs (AMD EPYC).", "HISS single point with a search for lower states in our DFT code, 3 runs (208 atoms): 668 to 1,973 s each on 32 vCPUs (Intel Xeon).", "HISS single point with a search for lower states in our DFT code (208 atoms): 64 s on one H100.", "r²SCAN displacements of hydrogen in our DFT code, 3 runs (208 atoms): 197 to 268 s each on 16 vCPUs (AMD EPYC 9755, Intel Xeon, Intel Xeon 6975P-C)."]}